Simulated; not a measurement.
{"formula": "GdFe3(BO3)4", "space_group": "R32", "property": "relaxed structure and ground state", "method": {"name": "r²SCAN+rVV10", "program": "dft", "in_general": "The crystal is relaxed with density functional theory in a plane-wave PAW code, using r²SCAN+rVV10, with spin. That is r²SCAN, a meta-GGA functional, with the nonlocal rVV10 term for dispersion forces. DFT starts from a learned potential's guess (PET-MAD or PET-OMat) where that lies near the starting structure, and from the starting structure too where the guess goes far. A few collinear magnetic orders are tried wherever a moment survives, and the relaxation keeps the starting symmetry unless such an order lowers it. All this is at 0 K, for perfectly ordered crystals, without zero-point energy, spin–orbit coupling or a Hubbard U."}, "structure": {"cell": {"a": 9.557, "c": 7.542}, "sites": [["Gd", "3a", 0, 0, 0], ["Fe", "9d", 0.549, 0, 0], ["B", "3b", 0, 0, 0.5], ["B", "9e", 0.4487, 0, 0.5], ["O", "9e", 0.5922, 0, 0.5], ["O", "9e", 0.856, 0, 0.5], ["O", "18f", 0.0243, 0.2117, 0.1828]], "relaxed_in": "r²SCAN+rVV10", "starting_structure": "a measured one from the Crystallography Open Database", "before_relaxation": {"space_group": "R32", "cell": {"a": 9.52, "c": 7.544}, "sites": [["Gd", "3a", 0, 0, 0], ["Fe", "9d", 0.5499, 0, 0], ["B", "3b", 0, 0, 0.5], ["B", "9e", 0.4474, 0, 0.5], ["O", "9e", 0.5913, 0, 0.5], ["O", "9e", 0.8558, 0, 0.5], ["O", "18f", 0.0254, 0.2125, 0.1824]]}}, "values": {"volume_Å3_per_atom": 9.94, "density_g_per_cm3": 4.68, "formation_energy_eV_per_atom": -2.443, "cohesive_energy_eV_per_atom": 6.37, "band_gap_eV": 1.93, "least_direct_gap_eV": 1.97, "magnetic_order": "antiferromagnetic", "net_spin_moment_μB_per_formula_unit": 0.0, "largest_atomic_spin_moment_μB": 6.9}, "measured": ["Measured at 297 K: a = 9.520 Å and c = 7.544 Å (Klimin et al., Acta Crystallographica B, 2005; COD 2100206). The relaxed volume is 0.8% larger. In the measured cell, the relaxed fractional coordinates put every atom within 0.02 Å of its measured place."], "notes_on_the_results": {"notes": ["Relaxed GdFe₃(BO₃)₄: space group R32, 20 atoms in the primitive cell, 9.94 Å³ per atom, 4.68 g/cm³", "Neighbours: Gd has 6 O at 2.36 Å [distorted GdO₆ trigonal prism; 6 more O at 3.16 Å]. Fe has 6 O (2 at 1.96, 2 at 2.02 and 2 at 2.04 Å) [FeO₆ octahedron, angles 77 to 101°]. B1 and B2 have 3 O at 1.37 to 1.38 Å. O1 and O2 have 1 B at 1.37 to 1.38 Å and 2 Fe at 2.02 to 2.04 Å. O3 has 1 B at 1.37 Å, 1 Fe at 1.96 Å (B–O–Fe 132°) and 1 Gd at 2.36 Å. The shortest Fe–Fe distance is 3.18 Å and Gd–Fe 3.76 Å.", "Formation energy: −2.443 eV per atom, from ferromagnetic hcp Gd (space group P6_3/mmc), ferromagnetic bcc Fe (space group Im-3m), α-rhombohedral B (space group R-3m) and O₂ molecules.", "Magnetism: antiferromagnetic, with no net moment. Fe spins are opposed in all of the Fe–Fe pairs at 3.18 Å and in all at 4.37 Å. Gd spins are opposed in all of the Gd–Gd pairs at 6.06 Å and in none at 7.47 Å. The moments within atomic spheres, whose radii are about 0.4 of each atom's shortest bond and so grow with it, are Gd ±6.90, Fe ±3.94, O3 ±0.07 μB.", "This is the lowest state found from ten collinear starts. On the structure relaxed from parallel spins, rougher runs with fewer k-points give the states these energies in meV per Gd or Fe atom, by the share of pairs that are opposed: this order (all of Fe–Fe at 3.17 Å, all at 4.38 Å and none of Fe–Gd at 3.76 Å), −26; all of Fe–Fe at 3.17 Å, all at 4.38 Å and all of Fe–Gd at 3.76 Å, −25; all of Fe–Fe at 3.17 Å, 1/3 at 4.38 Å and 2/3 of Fe–Gd at 3.76 Å, −23; parallel, 0; Fe opposed to Gd (none of Fe–Fe at 3.17 Å, none at 4.38 Å and all of Fe–Gd at 3.76 Å), +1.1. With each relaxed and with the full k-points, this state lies 27 meV per Gd or Fe atom below parallel spins. The list leaves out further states, from −22 up.", "Band gap (r²SCAN+rVV10): 1.93 eV, indirect. The least direct gap is 1.97 eV. That is in the zone of the magnetic cell, which is twice as large as the crystal's primitive cell and folds its bands."]}, "run_times": {"this_calculation": ["r²SCAN+rVV10 single point, 8 runs (spin-polarised): from 11 s (20 atoms, 28 k-points, light settings) to 18 s (40 atoms, 16 k-points, light settings) on 4 vCPUs (AMD EPYC), summing to 1.9 min.", "r²SCAN+rVV10 single point, 6 runs (spin-polarised): from 8 s (40 atoms, 16 k-points, light settings) to 20 s (40 atoms, 108 k-points) on 16 vCPUs, summing to 77 s.", "r²SCAN+rVV10 relaxation, 2 runs (spin-polarised): 16 s (40 atoms, 3×3×3 k-mesh, 5 steps) and 20 s (20 atoms, 54 k-points, 6 steps) on 16 vCPUs (AMD EPYC).", "r²SCAN+rVV10 single point with band energies, 2 runs (40 atoms, 108 k-points, spin-polarised): 30 s (bands at 27 k-points) and 72 s (bands at 43 k-points) on 16 vCPUs.", "Together these used 65 vCPU-minutes."]}}